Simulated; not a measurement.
{"formula": "Li4PaS4", "space_group": "C2/m", "property": "band gap", "method": {"name": "HSE06, without phonons or spin–orbit coupling", "program": "dft", "known_error": "We have no test on such magnets, and in our tests on four magnetic dioxides of actinides HSE06 missed the measured gap by 0.3 eV on average."}, "notes": ["Whether the gap is direct is judged in the zone of the magnetic cell, which is twice as large as the crystal's primitive cell and folds its bands.", "Spin–orbit coupling, which is left out, splits a partly filled f shell, and may change this gap markedly.", "The remaining notes are on the crystal's structure and ground state.", "Few compounds of Pa have been made, so a missing competing phase is likelier than usual.", "A partly filled 5f shell has several states in r²SCAN, and a calculation can end in one that is up to 0.1 eV per atom above the lowest, with another gap and another ranking of the magnetic orders. An order of the 5f electrons can distort a crystal far more here than it really does: in our tests it strained a cubic one by 3.5%.", "r²SCAN puts the filled 5f levels of protactinium too high and the empty ones too low, so the real gap may be much wider than r²SCAN's.", "r²SCAN can choose the wrong magnetic order, or give one to a crystal that really has none."], "caution": "The crystal's structure or ground state is in some doubt; see the notes after the results.", "values": {"band_gap_eV": 2.46, "gap_type": "indirect, but nearly direct", "least_direct_gap_eV": 2.49, "band_gap_with_spin_orbit_eV": null}, "structure": {"cell": {"a": 18.575, "b": 4.065, "c": 6.56, "beta": 124.8}, "sites": [["Li", "4i", 0.0941, 0.5, 0.5471], ["Li", "4i", 0.3099, 0, 0.6957], ["Pa", "2a", 0, 0, 0], ["S", "4i", 0.1518, 0, 0.46], ["S", "4i", 0.437, 0, 0.1393]], "relaxed_in": "r²SCAN", "starting_structure": "a calculated one from the Alexandria database"}, "ground_state": {"method": "r²SCAN", "program": "dft", "energy_above_hull_meV_per_atom": 2, "band_gap_eV": 0.83, "band_gap_with_spin_orbit_eV": 0.7, "magnetic_order": "antiferromagnetic"}, "notes_on_the_results": {"notes": ["HSE06 with spin–orbit coupling isn't set up here for magnets. The change that the coupling makes in r²SCAN would leave a gap of 2.33 eV, but what it does to this partly filled shell there needn't hold in HSE06.", "The remaining notes are on the crystal's structure and ground state.", "The crystal's relaxation moved far from the starting structure.", "The ground state's moments on protactinium are the spins alone, without the orbital moments that spin–orbit coupling brings. The real moments on protactinium, and their order, may be quite different, or they may vanish."]}, "run_times": {"this_property": ["HSE06 single point with band energies, 2 runs (18 atoms, 3×3×3 k-mesh, bands at 8 k-points, spin-polarised): 11 to 15 min each on 16 vCPUs (Intel Xeon).", "PBEsol+U single point, with its SCF unconverged (18 atoms, 8 k-points, spin-polarised): 46 s on 4 vCPUs (Intel Xeon).", "PBEsol+U single point, 2 runs (18 atoms, 8 k-points, spin-polarised): 9 to 90 s each on 4 vCPUs (Intel Xeon).", "PBEsol+U search for the lowest filling of the orbitals (18 atoms, 8 k-points, spin-polarised, light settings): 2.0 min on 4 vCPUs (Intel Xeon).", "Together these used 7.2 vCPU-hours."]}}